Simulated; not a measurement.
{"formula": "YCo2Al9", "space_group": "P6/mmm", "property": "optical response and colour of a metal", "method": {"name": "r²SCAN", "program": "dft", "known_error": "In our tests on 21 metals, its reflectance near 633 nm missed the measured one by 4 percentage points in the median, but by 19 to 28 in copper, TiN and AuAl₂, and in an earlier test by 38 in VN."}, "notes": ["The spectrum is that of independent particles, without local fields or spin–orbit coupling. The free electrons' damping isn't calculated, but taken as 0.1 eV. The transitions between bands are smeared by 0.1 eV, and their lifetimes, which would smooth peaks and dips, are left out.", "A reflectance is a flat surface's at normal incidence, and the colour is that of its mirror reflection in daylight. They and ε are means over polarisations. The film is free-standing and has that mean ε, and the sunlight is AM1.5G. The sphere is far smaller than the wavelength, and a value for a range is a mean over photon energy.", "The lowest plasmon is taken as the first energy at which ε₁ rises through zero with an ε₂ under 2, or under 5 if that zero is sharp. The strongest peak of energy loss can lie far higher. Over 8 eV ε₁ often grazes zero, so the plasmon can be many eV wide, and another zero could have counted. Its energy hasn't been tested against measurement.", "The remaining notes are on the crystal's structure and ground state.", "r²SCAN puts the magnetic metals Cr, Fe and Co too low in energy beside many of their compounds, so one that has been made can seem unstable, most of all where that element is among its competing phases."], "structure": {"cell": {"a": 7.787, "c": 3.814}, "sites": [["Y", "1a", 0, 0, 0], ["Co", "2c", "1/3", "2/3", 0], ["Al", "3f", 0.5, 0, 0], ["Al", "6m", 0.2116, 0.4232, 0.5]], "relaxed_in": "r²SCAN", "starting_structure": "a guess, made by putting other elements into a structure that a learned potential had relaxed, and scaling its cell"}, "values": {"unscreened_plasma_energy_of_free_electrons_eV": 3.04, "polarisation_of_plasmon_and_onset": "none, as they are those of the mean ε", "lowest_plasmon_eV": 15.71, "interband_onset_eV": null, "reflectance_percent": {"450 nm": 55, "550 nm": 61, "633 nm": 61, "650 nm": 62}, "permittivity_at_633_nm": {"ε1": -1.3, "ε2": 31}, "interband_ε2": {"0.5 eV": 39, "0.75 eV": 33, "1 eV": 29, "1.25 eV": 33, "1.5 eV": 45, "2 eV": 31, "3 eV": 19, "5 eV": 8.4}, "plasmonic_quality_−ε1/ε2_at_633_nm": 0.04, "colour_CIELAB": {"L*": 82, "a*": -1, "b*": 4, "C*": 4}, "sunlight_absorbed_by_an_opaque_piece_percent": 40, "daylight_through_a_10_nm_film_percent": 16, "width_of_hyperbolic_range_eV": 0.0, "absorption_of_a_small_sphere_in_water_um2_per_um3": {"400 to 700 nm": 11, "700 to 1350 nm": 2.9}, "mean_interband_ε2_from_800_to_2500_nm": 34}, "ground_state": {"method": "r²SCAN", "program": "dft", "energy_above_hull_meV_per_atom": 61, "magnetic_order": "none"}, "notes_on_the_results": {"notes": ["The free electrons' plasma energy is 3.04 eV (3.0 across c and 3.1 along c). The mean ε₁ first rises through zero at 0.55 eV, but with an ε₂ of 42 that is too damped to count as a plasmon. The lowest zero that is sharp, or has little loss, is the plasmon at 15.71 eV.", "Up to 8 eV, the mean ε₂ of the transitions between bands has a local peak of 48 at 1.6 eV. It is already over 1 at 0.3 eV, the lowest energy that is looked at, so no onset is given. A clear window, in which it stays under 1 just above the plasmon, is looked for only where the plasmon lies under 5 eV.", "At 633 nm, by axis, ε is −2.6 + 32i across c and 1.2 + 30i along c. Depending on the polarisation, it reflects 62% across c and 59% along c, a contrast of 3 points.", "The absorption of a small sphere of it in water has no strong, clear peak between 0.5 and 5 eV, but rises to 56 μm² per μm³ by 5 eV. The sphere's plasmon needs ε₁ near −3.5 and a small ε₂.", "From 2.20 eV to 3.02 eV, ε₁ is negative for one polarisation and positive for another, and that is the widest of several such stretches. But to count as hyperbolic it has to be larger in size than ε₂ in both, and no such range is 0.05 eV wide. Within that stretch it comes nearest at 2.82 eV, where ε is −5.2 + 18i across c and 6.9 + 23i along c."]}, "run_times": {"this_property": ["r²SCAN single point with independent-particle optics (12 atoms, 432 k-points, 112 bands, k·p interpolation between the k-points): 76 s on 4 vCPUs (AMD EPYC)."]}}